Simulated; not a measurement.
{"formula": "Li2B4O7", "space_group": "I4_1cd", "property": "infrared spectrum", "method": {"name": "r²SCAN, from the harmonic vibrations at Γ and the Born charges", "program": "dft", "known_error": "In our tests of r²SCAN on 200 measured infrared and Raman lines of 41 crystals, half of the frequencies were within 1.6% and nine in ten within 7%, soft ones worst, but no intensity was compared with a measurement."}, "notes": ["By symmetry, the optical modes are 19B1 + 19B2, seen in Raman spectra alone; 18A1 + 39E, seen in both Raman and infrared spectra; and 19A2, seen in neither.", "Only a few kinds of bond are examined in naming a mode's motion, so it may also stretch others.", "The lines are at their harmonic, transverse frequencies. Stability away from Γ wasn't calculated. Intensities are areas, averaged over directions and for a mole of the formula as it's written. A relative one has the largest as 100, and is null where symmetry forbids the line. Brackets give the direction of the field that is absorbed. Only the main shares of the kinetic energy are given.", "The remaining notes are on the crystal's structure and ground state.", "The gap in r²SCAN is typically 20 to 30% too narrow, by our tests."], "caution": "Some of these results are doubtful; see the notes after them.", "structure": {"cell": {"a": 9.443, "c": 10.471}, "sites": [["Li", "16b", 0.1569, 0.1727, 0], ["B", "16b", 0.0521, 0.1128, 0.7409], ["B", "16b", 0.0853, 0.3317, 0.6093], ["O", "8a", 0, 0, 0.1613], ["O", "16b", 0.058, 0.3438, 0.089], ["O", "16b", 0.0689, 0.1778, 0.3134], ["O", "16b", 0.1362, 0.2193, 0.6753]], "relaxed_in": "r²SCAN", "starting_structure": "a measured one from the Crystallography Open Database"}, "values": {"infrared_active_lines": 57, "strongest_line_cm-1": 1359, "its_intensity_km_per_mol": 1762, "total_intensity_km_per_mol": 10555, "highest_polar_longitudinal_frequency_cm-1": 1492, "lines": [{"frequency_cm-1": 100, "symmetry": "B2", "relative_intensity": null, "raman_active": true, "kinetic_energy": "O 70%, B 28%"}, {"frequency_cm-1": 111, "symmetry": "E (⊥ c)", "relative_intensity": 0, "raman_active": true, "kinetic_energy": "O 75%, B 18%"}, {"frequency_cm-1": 133, "symmetry": "E (⊥ c)", "relative_intensity": 2, "raman_active": true, "kinetic_energy": "O 75%, B 15%"}, {"frequency_cm-1": 139, "symmetry": "E (⊥ c)", "relative_intensity": 0, "raman_active": true, "kinetic_energy": "O 70%, B 24%"}, {"frequency_cm-1": 164, "symmetry": "A2", "relative_intensity": null, "raman_active": false, "kinetic_energy": "O 68%, Li 29%"}, {"frequency_cm-1": 167, "symmetry": "A1 (∥ c)", "relative_intensity": 0, "raman_active": true, "kinetic_energy": "O 61%, Li 27%"}, {"frequency_cm-1": 168, "symmetry": "E (⊥ c)", "relative_intensity": 0, "raman_active": true, "kinetic_energy": "O 70%, Li 16%"}, {"frequency_cm-1": 169, "symmetry": "B1", "relative_intensity": null, "raman_active": true, "kinetic_energy": "O 78%, Li 18%"}, {"frequency_cm-1": 190, "symmetry": "E (⊥ c)", "relative_intensity": 0, "raman_active": true, "kinetic_energy": "O 80%, B 18%"}, {"frequency_cm-1": 208, "symmetry": "B2", "relative_intensity": null, "raman_active": true, "kinetic_energy": "O 75%, Li 17%"}, {"frequency_cm-1": 211, "symmetry": "E (⊥ c)", "relative_intensity": 4, "raman_active": true, "kinetic_energy": "Li 77%, O 21%"}, {"frequency_cm-1": 211, "symmetry": "A2", "relative_intensity": null, "raman_active": false, "kinetic_energy": "O 85%"}, {"frequency_cm-1": 213, "symmetry": "A1 (∥ c)", "relative_intensity": 7, "raman_active": true, "kinetic_energy": "Li 59%, O 39%"}, {"frequency_cm-1": 235, "symmetry": "B2", "relative_intensity": null, "raman_active": true, "kinetic_energy": "Li 78%, O 20%"}, {"frequency_cm-1": 235, "symmetry": "E (⊥ c)", "relative_intensity": 5, "raman_active": true, "kinetic_energy": "Li 74%, O 23%"}, {"frequency_cm-1": 239, "symmetry": "A2", "relative_intensity": null, "raman_active": false, "kinetic_energy": "Li 54%, O 38%"}, {"frequency_cm-1": 243, "symmetry": "B1", "relative_intensity": null, "raman_active": true, "kinetic_energy": "O 80%, B 17%"}, {"frequency_cm-1": 257, "symmetry": "B1", "relative_intensity": null, "raman_active": true, "kinetic_energy": "Li 82%"}, {"frequency_cm-1": 272, "symmetry": "A1 (∥ c)", "relative_intensity": 9, "raman_active": true, "kinetic_energy": "O 45%, Li 43%"}, {"frequency_cm-1": 282, "symmetry": "B2", "relative_intensity": null, "raman_active": true, "kinetic_energy": "O 60%, Li 22%, B 18%"}, {"frequency_cm-1": 286, "symmetry": "A2", "relative_intensity": null, "raman_active": false, "kinetic_energy": "O 58%, Li 24%, B 18%"}, {"frequency_cm-1": 287, "symmetry": "E (⊥ c)", "relative_intensity": 0, "raman_active": true, "kinetic_energy": "O 76%, Li 15%"}, {"frequency_cm-1": 301, "symmetry": "B1", "relative_intensity": null, "raman_active": true, "kinetic_energy": "O 75%, B 20%"}, {"frequency_cm-1": 304, "symmetry": "A1 (∥ c)", "relative_intensity": 0, "raman_active": true, "kinetic_energy": "O 94%"}, {"frequency_cm-1": 320, "symmetry": "E (⊥ c)", "relative_intensity": 2, "raman_active": true, "kinetic_energy": "O 70%, B 17%"}, {"frequency_cm-1": 329, "symmetry": "B1", "relative_intensity": null, "raman_active": true, "kinetic_energy": "O 51%, Li 34%, B 16%"}, {"frequency_cm-1": 330, "symmetry": "E (⊥ c)", "relative_intensity": 0, "raman_active": true, "kinetic_energy": "O 62%, Li 35%"}, {"frequency_cm-1": 347, "symmetry": "B2", "relative_intensity": null, "raman_active": true, "kinetic_energy": "O 89%"}, {"frequency_cm-1": 357, "symmetry": "A2", "relative_intensity": null, "raman_active": false, "kinetic_energy": "Li 63%, O 31%"}, {"frequency_cm-1": 364, "symmetry": "E (⊥ c)", "relative_intensity": 2, "raman_active": true, "kinetic_energy": "O 50%, Li 46%"}, {"frequency_cm-1": 364, "symmetry": "B1", "relative_intensity": null, "raman_active": true, "kinetic_energy": "Li 65%, O 30%"}, {"frequency_cm-1": 364, "symmetry": "A1 (∥ c)", "relative_intensity": 4, "raman_active": true, "kinetic_energy": "Li 55%, O 36%"}, {"frequency_cm-1": 369, "symmetry": "A2", "relative_intensity": null, "raman_active": false, "kinetic_energy": "Li 44%, O 40%, B 16%"}, {"frequency_cm-1": 375, "symmetry": "B2", "relative_intensity": null, "raman_active": true, "kinetic_energy": "Li 63%, O 30%"}, {"frequency_cm-1": 378, "symmetry": "E (⊥ c)", "relative_intensity": 11, "raman_active": true, "kinetic_energy": "Li 78%, O 20%"}, {"frequency_cm-1": 381, "symmetry": "E (⊥ c)", "relative_intensity": 0, "raman_active": true, "kinetic_energy": "O 51%, Li 42%"}, {"frequency_cm-1": 390, "symmetry": "A1 (∥ c)", "relative_intensity": 1, "raman_active": true, "kinetic_energy": "Li 59%, O 33%"}, {"frequency_cm-1": 400, "symmetry": "A2", "relative_intensity": null, "raman_active": false, "kinetic_energy": "Li 48%, O 46%"}, {"frequency_cm-1": 416, "symmetry": "B2", "relative_intensity": null, "raman_active": true, "kinetic_energy": "O 81%"}, {"frequency_cm-1": 425, "symmetry": "E (⊥ c)", "relative_intensity": 20, "raman_active": true, "kinetic_energy": "Li 73%, O 24%"}, {"frequency_cm-1": 428, "symmetry": "B1", "relative_intensity": null, "raman_active": true, "kinetic_energy": "O 44%, Li 43%"}, {"frequency_cm-1": 429, "symmetry": "A1 (∥ c)", "relative_intensity": 0, "raman_active": true, "kinetic_energy": "O 57%, Li 29%"}, {"frequency_cm-1": 433, "symmetry": "E (⊥ c)", "relative_intensity": 0, "raman_active": true, "kinetic_energy": "Li 57%, O 40%"}, {"frequency_cm-1": 447, "symmetry": "B2", "relative_intensity": null, "raman_active": true, "kinetic_energy": "Li 71%, O 19%"}, {"frequency_cm-1": 464, "symmetry": "A2", "relative_intensity": null, "raman_active": false, "kinetic_energy": "O 73%, B 15%"}, {"frequency_cm-1": 467, "symmetry": "E (⊥ c)", "relative_intensity": 1, "raman_active": true, "kinetic_energy": "O 78%, Li 16%"}, {"frequency_cm-1": 482, "symmetry": "B1", "relative_intensity": null, "raman_active": true, "kinetic_energy": "O 61%, Li 31%"}, {"frequency_cm-1": 493, "symmetry": "B2", "relative_intensity": null, "raman_active": true, "kinetic_energy": "O 73%, B 16%"}, {"frequency_cm-1": 498, "symmetry": "A1 (∥ c)", "relative_intensity": 0, "raman_active": true, "kinetic_energy": "O 69%, B 18%"}, {"frequency_cm-1": 510, "symmetry": "A1 (∥ c)", "relative_intensity": 1, "raman_active": true, "kinetic_energy": "O 75%, B 21%"}, {"frequency_cm-1": 515, "symmetry": "E (⊥ c)", "relative_intensity": 1, "raman_active": true, "kinetic_energy": "O 75%, B 21%"}, {"frequency_cm-1": 518, "symmetry": "B2", "relative_intensity": null, "raman_active": true, "kinetic_energy": "O 63%, Li 20%, B 17%"}, {"frequency_cm-1": 519, "symmetry": "E (⊥ c)", "relative_intensity": 1, "raman_active": true, "kinetic_energy": "O 79%"}, {"frequency_cm-1": 523, "symmetry": "B1", "relative_intensity": null, "raman_active": true, "kinetic_energy": "O 71%, B 20%"}, {"frequency_cm-1": 528, "symmetry": "A2", "relative_intensity": null, "raman_active": false, "kinetic_energy": "O 66%, Li 20%"}, {"frequency_cm-1": 544, "symmetry": "A2", "relative_intensity": null, "raman_active": false, "kinetic_energy": "O 75%, B 25%"}, {"frequency_cm-1": 550, "symmetry": "B1", "relative_intensity": null, "raman_active": true, "kinetic_energy": "O 74%, B 19%"}, {"frequency_cm-1": 552, "symmetry": "E (⊥ c)", "relative_intensity": 2, "raman_active": true, "kinetic_energy": "O 75%, B 23%"}, {"frequency_cm-1": 598, "symmetry": "E (⊥ c)", "relative_intensity": 0, "raman_active": true, "kinetic_energy": "O 60%, B 40%"}, {"frequency_cm-1": 660, "symmetry": "E (⊥ c)", "relative_intensity": 2, "raman_active": true, "kinetic_energy": "O 63%, B 36%"}, {"frequency_cm-1": 664, "symmetry": "A2", "relative_intensity": null, "raman_active": false, "kinetic_energy": "B 52%, O 48%"}, {"frequency_cm-1": 668, "symmetry": "E (⊥ c)", "relative_intensity": 6, "raman_active": true, "kinetic_energy": "O 70%, B 29%"}, {"frequency_cm-1": 672, "symmetry": "B1", "relative_intensity": null, "raman_active": true, "kinetic_energy": "O 53%, B 46%"}, {"frequency_cm-1": 683, "symmetry": "E (⊥ c)", "relative_intensity": 4, "raman_active": true, "kinetic_energy": "B 70%, O 30%"}, {"frequency_cm-1": 689, "symmetry": "A1 (∥ c)", "relative_intensity": 6, "raman_active": true, "kinetic_energy": "B 64%, O 36%"}, {"frequency_cm-1": 707, "symmetry": "A2", "relative_intensity": null, "raman_active": false, "kinetic_energy": "B 58%, O 42%"}, {"frequency_cm-1": 708, "symmetry": "E (⊥ c)", "relative_intensity": 1, "raman_active": true, "kinetic_energy": "B 54%, O 45%"}, {"frequency_cm-1": 713, "symmetry": "B2", "relative_intensity": null, "raman_active": true, "kinetic_energy": "B 65%, O 34%"}, {"frequency_cm-1": 720, "symmetry": "E (⊥ c)", "relative_intensity": 4, "raman_active": true, "kinetic_energy": "O 84%"}, {"frequency_cm-1": 725, "symmetry": "A1 (∥ c)", "relative_intensity": 0, "raman_active": true, "kinetic_energy": "O 67%, B 32%"}, {"frequency_cm-1": 727, "symmetry": "B2", "relative_intensity": null, "raman_active": true, "kinetic_energy": "O 61%, B 37%"}, {"frequency_cm-1": 731, "symmetry": "B1", "relative_intensity": null, "raman_active": true, "kinetic_energy": "B 60%, O 40%"}, {"frequency_cm-1": 760, "symmetry": "E (⊥ c)", "relative_intensity": 1, "raman_active": true, "kinetic_energy": "O 80%, B 20%"}, {"frequency_cm-1": 776, "symmetry": "A2", "relative_intensity": null, "raman_active": false, "kinetic_energy": "O 89%"}, {"frequency_cm-1": 777, "symmetry": "A1 (∥ c)", "relative_intensity": 8, "raman_active": true, "kinetic_energy": "O 90%"}, {"frequency_cm-1": 777, "symmetry": "B2", "relative_intensity": null, "raman_active": true, "kinetic_energy": "O 92%"}, {"frequency_cm-1": 778, "symmetry": "B1", "relative_intensity": null, "raman_active": true, "kinetic_energy": "O 89%"}, {"frequency_cm-1": 812, "symmetry": "E (⊥ c)", "relative_intensity": 0, "raman_active": true, "kinetic_energy": "O 73%, B 27%"}, {"frequency_cm-1": 840, "symmetry": "A1 (∥ c)", "relative_intensity": 0, "raman_active": true, "kinetic_energy": "B 62%, O 37%", "motion": "stretches B–O"}, {"frequency_cm-1": 848, "symmetry": "B2", "relative_intensity": null, "raman_active": true, "kinetic_energy": "B 61%, O 38%", "motion": "stretches B–O"}, {"frequency_cm-1": 864, "symmetry": "E (⊥ c)", "relative_intensity": 46, "raman_active": true, "kinetic_energy": "B 71%, O 29%", "motion": "stretches B–O"}, {"frequency_cm-1": 871, "symmetry": "E (⊥ c)", "relative_intensity": 22, "raman_active": true, "kinetic_energy": "B 59%, O 41%", "motion": "stretches B–O"}, {"frequency_cm-1": 876, "symmetry": "B1", "relative_intensity": null, "raman_active": true, "kinetic_energy": "O 57%, B 42%", "motion": "stretches B–O"}, {"frequency_cm-1": 877, "symmetry": "A2", "relative_intensity": null, "raman_active": false, "kinetic_energy": "O 60%, B 40%", "motion": "stretches B–O"}, {"frequency_cm-1": 913, "symmetry": "A2", "relative_intensity": null, "raman_active": false, "kinetic_energy": "O 65%, B 35%", "motion": "stretches B–O"}, {"frequency_cm-1": 915, "symmetry": "E (⊥ c)", "relative_intensity": 39, "raman_active": true, "kinetic_energy": "O 51%, B 48%", "motion": "stretches B–O"}, {"frequency_cm-1": 918, "symmetry": "B1", "relative_intensity": null, "raman_active": true, "kinetic_energy": "O 64%, B 35%", "motion": "stretches B–O"}, {"frequency_cm-1": 931, "symmetry": "E (⊥ c)", "relative_intensity": 13, "raman_active": true, "kinetic_energy": "O 54%, B 45%", "motion": "stretches B–O"}, {"frequency_cm-1": 977, "symmetry": "A1 (∥ c)", "relative_intensity": 86, "raman_active": true, "kinetic_energy": "B 67%, O 33%", "motion": "stretches B–O"}, {"frequency_cm-1": 978, "symmetry": "E (⊥ c)", "relative_intensity": 35, "raman_active": true, "kinetic_energy": "O 61%, B 39%", "motion": "stretches B–O"}, {"frequency_cm-1": 989, "symmetry": "E (⊥ c)", "relative_intensity": 17, "raman_active": true, "kinetic_energy": "O 67%, B 33%", "motion": "stretches B–O"}, {"frequency_cm-1": 991, "symmetry": "B2", "relative_intensity": null, "raman_active": true, "kinetic_energy": "B 60%, O 40%", "motion": "stretches B–O"}, {"frequency_cm-1": 1043, "symmetry": "A1 (∥ c)", "relative_intensity": 1, "raman_active": true, "kinetic_energy": "O 80%, B 20%", "motion": "stretches B–O"}, {"frequency_cm-1": 1052, "symmetry": "B2", "relative_intensity": null, "raman_active": true, "kinetic_energy": "O 77%, B 23%", "motion": "stretches B–O"}, {"frequency_cm-1": 1098, "symmetry": "B1", "relative_intensity": null, "raman_active": true, "kinetic_energy": "B 68%, O 31%", "motion": "stretches B–O"}, {"frequency_cm-1": 1100, "symmetry": "A2", "relative_intensity": null, "raman_active": false, "kinetic_energy": "B 72%, O 27%", "motion": "stretches B–O"}, {"frequency_cm-1": 1134, "symmetry": "E (⊥ c)", "relative_intensity": 26, "raman_active": true, "kinetic_energy": "B 51%, O 48%", "motion": "stretches B–O"}, {"frequency_cm-1": 1150, "symmetry": "E (⊥ c)", "relative_intensity": 3, "raman_active": true, "kinetic_energy": "O 54%, B 46%", "motion": "stretches B–O"}, {"frequency_cm-1": 1179, "symmetry": "A1 (∥ c)", "relative_intensity": 0, "raman_active": true, "kinetic_energy": "B 63%, O 36%", "motion": "stretches B–O"}, {"frequency_cm-1": 1182, "symmetry": "B1", "relative_intensity": null, "raman_active": true, "kinetic_energy": "B 70%, O 30%", "motion": "stretches B–O"}, {"frequency_cm-1": 1186, "symmetry": "B2", "relative_intensity": null, "raman_active": true, "kinetic_energy": "B 69%, O 31%", "motion": "stretches B–O"}, {"frequency_cm-1": 1218, "symmetry": "A2", "relative_intensity": null, "raman_active": false, "kinetic_energy": "B 64%, O 35%", "motion": "stretches B–O"}, {"frequency_cm-1": 1312, "symmetry": "A1 (∥ c)", "relative_intensity": 0, "raman_active": true, "kinetic_energy": "B 75%, O 25%", "motion": "stretches B–O"}, {"frequency_cm-1": 1321, "symmetry": "B2", "relative_intensity": null, "raman_active": true, "kinetic_energy": "B 75%, O 25%", "motion": "stretches B–O"}, {"frequency_cm-1": 1339, "symmetry": "E (⊥ c)", "relative_intensity": 68, "raman_active": true, "kinetic_energy": "B 76%, O 24%", "motion": "stretches B–O"}, {"frequency_cm-1": 1358, "symmetry": "B1", "relative_intensity": null, "raman_active": true, "kinetic_energy": "B 76%, O 24%", "motion": "stretches B–O"}, {"frequency_cm-1": 1359, "symmetry": "E (⊥ c)", "relative_intensity": 100, "raman_active": true, "kinetic_energy": "B 75%, O 24%", "motion": "stretches B–O"}, {"frequency_cm-1": 1371, "symmetry": "A2", "relative_intensity": null, "raman_active": false, "kinetic_energy": "B 76%, O 24%", "motion": "stretches B–O"}, {"frequency_cm-1": 1402, "symmetry": "B2", "relative_intensity": null, "raman_active": true, "kinetic_energy": "B 78%, O 21%", "motion": "stretches B–O"}, {"frequency_cm-1": 1405, "symmetry": "A1 (∥ c)", "relative_intensity": 27, "raman_active": true, "kinetic_energy": "B 81%, O 19%", "motion": "stretches B–O"}, {"frequency_cm-1": 1439, "symmetry": "E (⊥ c)", "relative_intensity": 0, "raman_active": true, "kinetic_energy": "B 68%, O 31%", "motion": "stretches B–O"}, {"frequency_cm-1": 1458, "symmetry": "B1", "relative_intensity": null, "raman_active": true, "kinetic_energy": "B 67%, O 33%", "motion": "stretches B–O"}, {"frequency_cm-1": 1470, "symmetry": "E (⊥ c)", "relative_intensity": 4, "raman_active": true, "kinetic_energy": "B 70%, O 30%", "motion": "stretches B–O"}, {"frequency_cm-1": 1506, "symmetry": "A2", "relative_intensity": null, "raman_active": false, "kinetic_energy": "B 68%, O 32%", "motion": "stretches B–O"}]}, "ground_state": {"method": "r²SCAN", "program": "dft", "energy_above_hull_meV_per_atom": 1, "magnetic_order": "none"}, "notes_on_the_results": {"notes": ["The second strongest line, at 977 cm⁻¹, is 86% as strong as the strongest, so a small error could make them change places.", "The Born charges, as means over directions and each element's atoms, are 1.12 for Li, 2.20 for B and −1.58 for O. A line's dipole needn't follow from the mean Born charges, since their principal values run from 0.83 to 2.99 for B and from −2.72 to −0.80 for O.", "The remaining notes are on the crystal's structure and ground state.", "Learned potentials relaxed some other structures of this formula and put them higher, and DFT didn't calculate them, so one may still be lower."]}, "run_times": {"this_property": ["r²SCAN DFPT Γ-point phonons, permittivity and Born charges with their ground state (52 atoms, 3×3×3 k-mesh, further k-points of its own for the field's response): 61 s on 16 vCPUs (AMD EPYC)."]}}